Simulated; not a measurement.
{"formula": "Sc4Cr2Si3C3", "space_group": "C2/c", "property": "magnetic ground state among collinear orders", "method": {"name": "r²SCAN", "program": "dft", "known_error": "On metals of V to Ni other than oxides and halides in our tests, it told rightly whether a magnet has a net moment or is an antiferromagnet in 82 of 96, made strong magnets' net moments 14% too large on average, and gave moments to 13 of 22 that have no magnetic order. Its competing phases and elements may have used any of our builds. Put on one zero, their energies agreed within 0.13 meV per atom in nine of ten, but about one magnetic run in fifty ended in another state."}, "notes": ["The moments are spins alone, and a site's is that within a sphere whose radius is about 0.4 of its atom's shortest bond.", "r²SCAN puts the magnetic metals Cr, Fe and Co too low in energy beside many of their compounds, so one that has been made can seem unstable, most of all where that element is among its competing phases.", "Plain r²SCAN's moments in the antiferromagnetic metals that we tested were about right where the measured ones are large, but 1 to 2 μB too high where those are about 2 μB or less. Plain r²SCAN also gives moments, small or large, to many metals that have no magnetic order."], "caution": "Some of these results are doubtful; see the notes after them.", "values": {"magnetic_order": "antiferromagnetic", "kind_of_order_is_decided_in_this_method": true, "net_moment_μB_per_formula_unit": 0.0, "site_moments_μB": {"Cr": [1.33, -1.33]}, "list_of_orders": [{"order": "spins opposed in none of the Cr–Cr pairs at 2.74 Å, all at 4.03 Å and all at 4.36 Å (0.9 μB on Cr)", "energy_meV_per_magnetic_atom": -37}, {"order": "the ground state's order (spins opposed in all of the Cr–Cr pairs at 2.74 Å, all at 4.03 Å and all at 4.36 Å)", "energy_meV_per_magnetic_atom": -34}, {"order": "spins opposed in all of the Cr–Cr pairs at 2.74 Å, all at 4.03 Å and none at 4.36 Å (0.9 μB on Cr)", "energy_meV_per_magnetic_atom": -27}, {"order": "spins opposed in all of the Cr–Cr pairs at 2.74 Å, half at 4.03 Å and all at 4.36 Å (0.7 to 1.0 μB on Cr)", "energy_meV_per_magnetic_atom": -18.7}, {"order": "no moments", "energy_meV_per_magnetic_atom": 0}]}, "structure": {"cell": {"a": 9.519, "b": 5.523, "c": 13.125, "beta": 103.98}, "sites": [["Sc", "8f", 0.1169, 0.0772, 0.0998], ["Sc", "8f", 0.2133, 0.0864, 0.4002], ["Cr", "8f", 0.0615, 0.413, 0.9219], ["Si", "4e", 0, 0.8363, 0.25], ["Si", "8f", 0.1268, 0.4595, 0.2489], ["C", "4c", 0.25, 0.25, 0], ["C", "8f", 0.0772, 0.2685, 0.5]], "relaxed_in": "r²SCAN", "starting_structure": "a calculated one from the Open Quantum Materials Database"}, "ground_state": {"method": "r²SCAN", "program": "dft", "energy_above_hull_meV_per_atom": 56}, "notes_on_the_results": {"notes": ["By their coarse meshes of k-points, the list's energies can be several meV off.", "Spins are opposed in all of the Cr–Cr pairs at 2.77 Å. The spins form alternating (001) layers, 2.0 to 4.4 Å apart.", "This is the lowest state found from 18 collinear starts. The list's distances and energies, per Cr, are from rougher runs with fewer k-points, on the structure relaxed from parallel spins. With the two compared states relaxed and with the full k-points, this state lies 56 meV per Cr below the state without moments. The order that is lowest in the list has no final run to set against this one, so the pattern of the opposed spins is in doubt. The list leaves out further states, from −12.3 up."]}}